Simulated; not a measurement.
{"defect": "a vacancy of O", "place": "4.1 Å into the amorphous HfO₂ from interface 2, amorphous La₂O₃ over amorphous HfO₂", "stack": "amorphous La₂O₃ on amorphous HfO₂", "series": ["the O vacancy in a stack of amorphous La₂O₃ on amorphous HfO₂, by its depth at interface 2, amorphous La₂O₃ over amorphous HfO₂"], "model": "The clean cell has 210 atoms and is 11.0 × 11.0 Å in the plane. It repeats 13 Å of amorphous La₂O₃ and 12 Å of amorphous HfO₂, with no vacuum. The periodic stack has 13 Å of amorphous La₂O₃ and 12 Å of amorphous HfO₂, with two abrupt interfaces and no hydrogen. Both glasses were melted and quenched together, with walls to keep their cations from mixing, on the learned potential NEP89, and then annealed on the learned potential PET-MAD, while a restraint kept the layers from polarising along the normal. This one was chosen from 8 that r²SCAN relaxed, by their energies, gaps, built-in fields and odd coordinations. r²SCAN aged it by keeping whichever of 280 local disturbances lowered it, and relaxed its atoms and its period at a fixed area. It is one model of many possible local structures.", "method": "Plane-wave PAW DFT in our DFT code, with waves that fade out about a cutoff of 510 eV and end at 561, the one k-point (¼, ¼, ¼) and 0.01 eV of Gaussian smearing. The meta-GGA r²SCAN and the screened hybrid HSE06 each relaxed all the atoms, at a fixed lattice. The learned potential PET-MAD, which knows no charge, relaxed 36 starts near this site and proposed 6 forms. Rough neutral single points, and then the relaxed states' orbitals, suggested which charges could be stable with the Fermi level between about -0.7 and 5.0 eV on HSE06's scale below. No charge past ±4 was tried, nor past ±2 in a cell that differs from the clean one only by an O atom or an added H. r²SCAN relaxed the likeliest forms, and some that were built by rule, with the charge +2, +1, 0, −1 or −2. In each charge that it held, it also relaxed any new form among the lowest two that another learned potential found from those forms and 32 or more distortions. That search had two rounds, whose starts and forms are counted together, repeats included. The second had more and other distortions, and handed up to twice as many forms to r²SCAN. HSE06 relaxed the lowest of them and further starts, with the charge +2, +1, 0, −1 or −2. Each charge's lowest state was then solved again, in every functional, with a free spin and a search for lower electronic states. A charge counts only if it stays at the defect. Its periodic images are removed by this study's own solution of Komsa and Pasquarello's model, with a Gaussian charge and a fitted dipole between layers of calculated permittivity, lined up at the far atoms. As a check, HSE06 relaxed each state again in a cell of twice the area, without that search. A layer's band edges are calculated apart, in the same functional on a k-mesh, and lined up by the potential at its inner atoms. They are the bulk material's, and lack a thin layer's confinement, though a monolayer's are those of the lone sheet. A crystal's have r²SCAN's shift from spin–orbit coupling, which nothing else has, and a glass's lie in the tails of its bands. No energy has vibrations or temperature.", "known_errors": "Against 10 measured levels of dangling bonds at Si and SiC under SiO₂, HSE06 was 0.58 eV off on average (28% of the gap). That failed our check, as it did no better between like cases than predicting no change. On Si its +1/0 levels were on average 0.31 eV too low (28%), and its 0/−1 levels 0.13 eV too high (12%). On SiC those of a C adatom over a second-layer C, which may not be the measured centre, were 2.01 eV too high (62%). Against 46 measured levels of main-group defects in bulk crystals, placed in the middle of such stacks' channels, HSE06 gave a value for 43, and was 0.13 eV off on average (7% of the gap). That missed our marks, but beat predicting no change between like cases. Against 24 measured levels of transition metals placed likewise, HSE06 was 0.18 eV off on average (13% of the gap). That passed our check. Against 9 measured levels in insulators, which are less surely assigned, HSE06 gave a value for 7, and was 0.54 eV off on average (8% of the insulator's calculated gap), mostly too low. That missed our marks, but beat predicting no change between like cases. Against 36 measured valence offsets at insulators, HSE06 was 0.73 eV off on average (36% of their size), mostly too low. That missed our marks, but beat predicting no change between like cases. HSE06's isotropic hyperfine couplings were a median of 22% from 9 measured ones. That missed our marks, but beat predicting no change between like cases. A 4×4 k-mesh moved r²SCAN's formation energies of seven defects by up to 0.03 eV (about 1%) in a stack on Si that is 12 Å wide, and a Si vacancy's by 0.18 eV (about 5%) in one of 11 Å. The search for forms had one round unless the method says two, and it can miss a lower one, above all in a glass. After one round, a harder search put some charge over 0.1 eV lower in r²SCAN in 18 of 70 random defects, by 0.55 eV on average (19% of those formation energies) and up to 1.3. After two, a third round did so in 8 of 50 others, by 0.47 eV on average (23% of those formation energies) and up to 1.0. A state with fewer than two unpaired electrons had our DFT code's light search for lower electronic states, and its standard one lowered none of 180 such states. In 139 defects, VASP's r²SCAN levels on the same structures differed by 0.02 eV on average (0.8% of the first layer's HSE06 gap).", "notes": ["In r²SCAN charge +2 lies 1.17 eV lower, by its relaxation alone, once the defect has moved to a site nearby, which isn't counted here.", "No vacancy was annealed. An ionic glass can close up around an ionised one, so charge +2 may reach lower forms, which would raise its levels. In two bulk cells of amorphous IGZO, anneals gained 0.5 to 0.9 eV, though much of that may have been the glass's own ageing.", "A level within about 1 eV of an edge of amorphous HfO₂ may be that of a carrier which the glass traps by itself, beside the defect."], "conventions": "Edges, levels and orbitals count from each functional's own valence edge of amorphous La₂O₃, where that layer comes nearest to the defect. A formation energy has the Fermi level there, and exchanges atoms with O₂ molecules. Atoms keep their numbers in the clean stack. The near atoms' places count from the defect's centre, with z across the layers. Each is at its periodic image nearest that, so a bond may cross the cell's edge. An IAO charge is an atom's charge in our DFT code's intrinsic atomic orbitals. A distortion includes any shift of whole layers against each other, which so small a cell can exaggerate.", "the_site_in_the_clean_stack_in_HSE06": {"atoms": [{"atom": "O203", "bonds_angstrom": ["Hf 2.112", "Hf 2.137", "Hf 2.152"], "bond_angles_degrees": [102.1, 110.0, 136.2], "iao_charge": -0.8}], "distances_between_its_neighbours_angstrom": [3.34, 3.48, 3.96]}, "band_edges_eV": {"HSE06": {"amorphous La₂O₃": {"valence": 0.0, "conduction": 4.72}, "amorphous HfO₂": {"valence": -0.75, "conduction": 4.81}}, "HISS": {"amorphous La₂O₃": {"valence": 0.0, "conduction": 5.35}, "amorphous HfO₂": {"valence": -0.9, "conduction": 5.46}}, "TASK": {"amorphous La₂O₃": {"valence": 0.0, "conduction": 4.85}, "amorphous HfO₂": {"valence": -0.74, "conduction": 4.58}}, "r²SCAN": {"amorphous La₂O₃": {"valence": 0.0, "conduction": 3.73}, "amorphous HfO₂": {"valence": -0.66, "conduction": 3.79}}}, "lowest held charges as the Fermi level rises through the gap of amorphous La₂O₃": {"HSE06": ["+2", "+1", "0", "−2"], "HISS": ["+2", "+1", "0", "−2"], "TASK": ["+2", "+1", "0", "−2"], "r²SCAN": ["+2", "+1", "0", "−2"]}, "charge_transition_levels": [{"charges": "+2/+1", "eV": {"HSE06": 2.86, "HISS": 3.34, "TASK": 2.64, "r²SCAN": 2.17}, "against amorphous La₂O₃": {"in the gap": ["HSE06", "HISS", "TASK", "r²SCAN"]}, "in_HSE06": {"both_charges_can_be_the_lowest": true, "mass_weighted_distortion_angstrom_root_u": 5.8, "note": "The two charges differ in their bonds, so the distortion and any relaxation energy include that rebonding, which may have a barrier.", "from the edges of amorphous La₂O₃, eV": {"over_valence": 2.86, "under_conduction": 1.87}, "from the edges of amorphous HfO₂, eV": {"over_valence": 3.6, "under_conduction": 1.95}, "at the fixed atoms of charge +2": {"vertical_level_eV": 4.08, "relaxation_energy_eV": 1.22}, "at the fixed atoms of charge +1": {"vertical_level_eV": 1.59, "relaxation_energy_eV": 1.27}, "eV in a cell of twice the area": 2.92}}, {"charges": "+1/0", "eV": {"HSE06": 3.15, "HISS": 3.66, "TASK": 2.91, "r²SCAN": 2.49}, "against amorphous La₂O₃": {"in the gap": ["HSE06", "HISS", "TASK", "r²SCAN"]}, "in_HSE06": {"both_charges_can_be_the_lowest": true, "mass_weighted_distortion_angstrom_root_u": 4.3, "from the edges of amorphous La₂O₃, eV": {"over_valence": 3.15, "under_conduction": 1.58}, "from the edges of amorphous HfO₂, eV": {"over_valence": 3.89, "under_conduction": 1.66}, "at the fixed atoms of charge +1": {"vertical_level_eV": 4.05, "relaxation_energy_eV": 0.91}, "at the fixed atoms of charge 0": {"vertical_level_eV": 2.17, "relaxation_energy_eV": 0.97}, "eV in a cell of twice the area": 3.14}}, {"charges": "0/−1", "eV": {"HSE06": 4.25, "HISS": 4.83, "TASK": 3.89, "r²SCAN": 3.48}, "against amorphous La₂O₃": {"in the gap": ["HSE06", "HISS", "TASK", "r²SCAN"]}, "in_HSE06": {"both_charges_can_be_the_lowest": false, "mass_weighted_distortion_angstrom_root_u": 5.0, "note": "The two charges differ in their bonds, so the distortion and any relaxation energy include that rebonding, which may have a barrier.", "from the edges of amorphous La₂O₃, eV": {"over_valence": 4.25, "under_conduction": 0.47}, "from the edges of amorphous HfO₂, eV": {"over_valence": 5.0, "under_conduction": 0.56}, "at the fixed atoms of charge 0": {"vertical_level_eV": 4.92, "relaxation_energy_eV": 0.67}, "at the fixed atoms of charge −1": {"vertical_level_eV": 3.28, "relaxation_energy_eV": 0.97}, "eV in a cell of twice the area": 4.25}}, {"charges": "0/−2", "eV": {"HSE06": 4.21, "HISS": 4.8, "TASK": 3.82, "r²SCAN": 3.48}, "against amorphous La₂O₃": {"in the gap": ["HSE06", "HISS", "TASK", "r²SCAN"]}, "in_HSE06": {"both_charges_can_be_the_lowest": true, "mass_weighted_distortion_angstrom_root_u": 11.4, "note": "The two charges differ in their bonds, so the distortion and any relaxation energy include that rebonding, which may have a barrier.", "from the edges of amorphous La₂O₃, eV": {"over_valence": 4.21, "under_conduction": 0.51}, "from the edges of amorphous HfO₂, eV": {"over_valence": 4.96, "under_conduction": 0.6}, "eV in a cell of twice the area": 4.24}}, {"charges": "−1/−2", "eV": {"HSE06": 4.17, "HISS": 4.77, "TASK": 3.75, "r²SCAN": 3.47}, "against amorphous La₂O₃": {"in the gap": ["HSE06", "HISS", "TASK", "r²SCAN"]}, "in_HSE06": {"both_charges_can_be_the_lowest": false, "mass_weighted_distortion_angstrom_root_u": 8.7, "note": "The two charges differ in their bonds, so the distortion and any relaxation energy include that rebonding, which may have a barrier.", "from the edges of amorphous La₂O₃, eV": {"over_valence": 4.17, "under_conduction": 0.56}, "from the edges of amorphous HfO₂, eV": {"over_valence": 4.91, "under_conduction": 0.64}, "at the fixed atoms of charge −1": {"vertical_level_eV": 4.92, "relaxation_energy_eV": 0.75}, "at the fixed atoms of charge −2": {"vertical_level_eV": 3.31, "relaxation_energy_eV": 0.86}, "eV in a cell of twice the area": 4.22}}], "U = E(q+1) + E(q−1) − 2E(q), in eV, by q": {"+1": {"HSE06": 0.29, "HISS": 0.32, "TASK": 0.26, "r²SCAN": 0.32}, "0": {"HSE06": 1.1, "HISS": 1.17, "TASK": 0.99, "r²SCAN": 0.99}, "−1": {"HSE06": -0.09, "HISS": -0.06, "TASK": -0.14, "r²SCAN": -0.02}}, "charge_states": [{"charge": "+2", "formation_energy_eV": {"HSE06": 0.41, "HISS": -0.16, "r²SCAN": 2.02}, "in_HSE06": {"net_spin_moment_mu_B": 0, "atoms": [{"atom": "Hf125", "bonds_angstrom": {"O202": 1.907, "O145": 1.931, "O136": 2.039, "O186": 2.108, "O164": 2.186}, "iao_charge": 1.53, "iao_charge_in_the_clean_stack": 1.53}, {"atom": "Hf115", "bonds_angstrom": {"O150": 2.0, "O172": 2.026, "O160": 2.052, "O142": 2.071, "O186": 2.129, "O162": 2.155}, "iao_charge": 1.48, "iao_charge_in_the_clean_stack": 1.51}, {"atom": "Hf99", "bonds_angstrom": {"O176": 1.998, "O201": 2.077, "O172": 2.079, "O133": 2.101, "O183": 2.133, "O63": 2.21}, "iao_charge": 1.53, "iao_charge_in_the_clean_stack": 1.59}, {"atom": "Hf106", "bonds_angstrom": {"O194": 2.078, "O55": 2.083, "O183": 2.108, "O179": 2.135, "O152": 2.209, "O162": 2.218, "O157": 2.336}, "iao_charge": 1.56, "iao_charge_in_the_clean_stack": 1.56}, {"atom": "O172", "bonds_angstrom": {"Hf115": 2.026, "Hf99": 2.079, "Hf109": 2.352}, "bond_angles_degrees": [98.1, 126.5, 135.4], "iao_charge": -0.8, "iao_charge_in_the_clean_stack": -0.8}, {"atom": "Hf129", "bonds_angstrom": {"O170": 1.965, "O45": 2.077, "O175": 2.125, "O145": 2.132, "O89": 2.147, "O192": 2.231}, "iao_charge": 1.56, "iao_charge_in_the_clean_stack": 1.56}, {"atom": "O186", "bonds_angstrom": {"Hf125": 2.108, "Hf115": 2.129, "Hf96": 2.161}, "bond_angles_degrees": [96.0, 131.4, 131.9], "iao_charge": -0.81, "iao_charge_in_the_clean_stack": -0.78}], "distances_across_the_defect_angstrom": {"Hf115–Hf99": 3.67, "Hf125–Hf115": 3.87, "Hf125–Hf99": 4.53}, "new_bonds_angstrom": {"La27–O207": 3.14}, "broken_bonds_angstrom": {"Hf106–O172": 3.14, "Hf129–O186": 2.9}, "largest_move_of_a_host_atom_angstrom": {"within 5 Å": 0.59, "beyond": 0.2}, "localised_orbitals": [{"eV": 3.87, "spin": "both", "filling": 0.0, "share_on_the_near_atoms": 0.81, "largest_shares": {"Hf125": 0.18, "O186": 0.09, "Hf115": 0.08, "Hf99": 0.08}}], "included_correction_for_periodic_images_eV": 0.14, "near_atoms_angstrom": {"O186": [1.59, -1.12, 0.54], "Hf115": [1.47, -0.79, -1.56], "O172": [1.53, 1.21, -1.25], "Hf125": [0.1, -1.36, 2.01], "Hf99": [-0.01, 2.4, -0.51], "O150": [0.01, -2.14, -1.39], "O201": [-1.63, 1.94, 0.7], "O171": [-2.14, -0.44, -1.74], "O139": [-2.64, -0.77, 0.66], "Hf111": [-1.83, -2.17, -0.59], "O63": [0.67, 2.44, 1.59], "O136": [-0.92, -2.85, 1.05], "O202": [0.55, 0.0, 3.26], "O162": [0.39, -0.23, -3.34], "O183": [-0.47, 2.2, -2.59], "O142": [3.5, -0.53, -1.23], "Hf96": [3.71, -0.74, 0.71], "O164": [-1.78, -1.37, 3.13], "O145": [1.32, -2.72, 2.64], "O176": [1.49, 3.72, -0.5], "O133": [-1.47, 3.83, -1.0], "O160": [2.43, -1.76, -3.09], "O192": [2.39, -3.64, -1.05], "Hf109": [3.12, 2.91, -1.59], "Hf106": [0.75, 1.76, -4.25], "Hf129": [2.38, -3.84, 1.17], "O89": [0.61, -4.86, 0.53], "O45": [3.98, -2.58, 1.58], "O55": [2.22, 3.08, -3.59], "O157": [2.51, 0.27, -4.65], "O179": [-1.01, 0.98, -5.15], "O152": [-0.48, 3.51, -4.79], "O175": [2.17, -5.05, 2.9], "O170": [3.19, 5.43, 0.73], "O194": [1.07, 1.84, -6.3]}}, "change of HSE06's formation energy in a cell of twice the area, eV": -0.05}, {"charge": "+1", "formation_energy_eV": {"HSE06": 3.26, "HISS": 3.18, "r²SCAN": 4.19}, "in_HSE06": {"net_spin_moment_mu_B": 1, "atoms": [{"atom": "Hf125", "bonds_angstrom": {"O202": 1.911, "O145": 1.985, "O136": 2.039, "O164": 2.201, "O186": 2.202}, "iao_charge": 1.38, "iao_charge_in_the_clean_stack": 1.53}, {"atom": "Hf115", "bonds_angstrom": {"O150": 2.014, "O172": 2.041, "O160": 2.078, "O142": 2.096, "O186": 2.133, "O162": 2.205}, "iao_charge": 1.39, "iao_charge_in_the_clean_stack": 1.51}, {"atom": "Hf99", "bonds_angstrom": {"O176": 2.033, "O172": 2.105, "O201": 2.106, "O133": 2.128, "O183": 2.154, "O63": 2.173}, "iao_charge": 1.48, "iao_charge_in_the_clean_stack": 1.59}, {"atom": "Hf106", "bonds_angstrom": {"O55": 2.084, "O194": 2.094, "O183": 2.099, "O179": 2.139, "O162": 2.2, "O152": 2.226, "O157": 2.311}, "iao_charge": 1.55, "iao_charge_in_the_clean_stack": 1.56}, {"atom": "O172", "bonds_angstrom": {"Hf115": 2.041, "Hf99": 2.105, "Hf109": 2.247}, "bond_angles_degrees": [101.2, 117.8, 141.0], "iao_charge": -0.79, "iao_charge_in_the_clean_stack": -0.8}], "distances_across_the_defect_angstrom": {"Hf115–Hf99": 3.55, "Hf125–Hf115": 3.68, "Hf125–Hf99": 4.28}, "broken_bonds_angstrom": {"Hf106–O172": 3.12}, "largest_move_of_a_host_atom_angstrom": {"within 5 Å": 0.37, "beyond": 0.13}, "hirshfeld_spins": {"Hf125": 0.28, "Hf115": 0.18, "Hf99": 0.14, "Hf111": 0.11}, "hyperfine_couplings_MHz": [{"atom": "Hf125", "isotope": "Hf-177", "isotropic": 171.3, "principal_values": [158.4, 161.6, 194.0]}, {"atom": "Hf99", "isotope": "Hf-177", "isotropic": 37.5, "principal_values": [32.3, 34.3, 46.0]}, {"atom": "Hf115", "isotope": "Hf-177", "isotropic": 27.7, "principal_values": [20.5, 22.4, 40.0]}, {"atom": "O186", "isotope": "O-17", "isotropic": -19.5, "principal_values": [-26.6, -16.1, -15.9]}], "localised_orbitals": [{"eV": 1.98, "spin": "up", "filling": 1.0, "share_on_the_near_atoms": 0.89, "largest_shares": {"Hf125": 0.23, "Hf115": 0.13, "Hf99": 0.1, "O186": 0.07}}, {"eV": 3.83, "spin": "down", "filling": 0.0, "share_on_the_near_atoms": 0.82, "largest_shares": {"Hf125": 0.19, "Hf115": 0.13, "Hf99": 0.11, "Hf111": 0.07}}, {"eV": 4.78, "spin": "up", "filling": 0.0, "share_on_the_near_atoms": 0.55, "largest_shares": {"Hf125": 0.13, "Hf111": 0.1, "Hf99": 0.08, "Hf115": 0.04}}], "included_correction_for_periodic_images_eV": 0.03, "near_atoms_angstrom": {"Hf115": [1.43, -0.78, -1.48], "Hf125": [0.03, -1.28, 1.88], "O186": [1.76, -1.43, 0.52], "Hf99": [-0.02, 2.29, -0.47], "O172": [1.62, 1.24, -1.27], "O150": [0.02, -2.22, -1.48], "O201": [-1.68, 1.94, 0.77], "O171": [-2.19, -0.44, -1.77], "Hf111": [-1.79, -2.13, -0.6], "O139": [-2.68, -0.77, 0.65], "O63": [0.65, 2.47, 1.59], "O136": [-0.95, -2.86, 1.05], "O202": [0.53, 0.04, 3.17], "O162": [0.36, -0.24, -3.33], "O183": [-0.46, 2.16, -2.57], "O142": [3.5, -0.53, -1.23], "O164": [-1.79, -1.35, 3.11], "O145": [1.23, -2.68, 2.62], "O176": [1.46, 3.69, -0.51], "O133": [-1.47, 3.77, -0.97], "O160": [2.37, -1.75, -3.06], "Hf109": [3.1, 2.89, -1.59], "Hf106": [0.76, 1.73, -4.23], "O55": [2.22, 3.08, -3.59], "O157": [2.49, 0.26, -4.64], "O179": [-1.02, 0.98, -5.15], "O152": [-0.48, 3.5, -4.77], "O194": [1.06, 1.81, -6.3]}}, "change of HSE06's formation energy in a cell of twice the area, eV": 0.01}, {"charge": "0", "formation_energy_eV": {"HSE06": 6.41, "HISS": 6.84, "r²SCAN": 6.68}, "in_HSE06": {"net_spin_moment_mu_B": 0, "atoms": [{"atom": "Hf125", "bonds_angstrom": {"O202": 1.921, "O145": 2.033, "O136": 2.035, "O186": 2.213, "O164": 2.255}, "iao_charge": 1.28, "iao_charge_in_the_clean_stack": 1.53}, {"atom": "Hf115", "bonds_angstrom": {"O150": 2.026, "O172": 2.039, "O142": 2.123, "O186": 2.129, "O160": 2.171, "O162": 2.239}, "iao_charge": 1.27, "iao_charge_in_the_clean_stack": 1.51}, {"atom": "Hf99", "bonds_angstrom": {"O176": 2.078, "O172": 2.13, "O201": 2.136, "O63": 2.161, "O133": 2.162, "O183": 2.188}, "iao_charge": 1.4, "iao_charge_in_the_clean_stack": 1.59}, {"atom": "Hf106", "bonds_angstrom": {"O55": 2.084, "O183": 2.09, "O194": 2.109, "O179": 2.145, "O162": 2.184, "O152": 2.27, "O157": 2.279}, "iao_charge": 1.55, "iao_charge_in_the_clean_stack": 1.56}, {"atom": "O172", "bonds_angstrom": {"Hf115": 2.039, "Hf99": 2.13, "Hf109": 2.175}, "bond_angles_degrees": [104.1, 108.8, 146.0], "iao_charge": -0.77, "iao_charge_in_the_clean_stack": -0.8}], "distances_across_the_defect_angstrom": {"Hf115–Hf99": 3.39, "Hf125–Hf115": 3.52, "Hf125–Hf99": 4.07}, "broken_bonds_angstrom": {"Hf106–O172": 2.99}, "largest_move_of_a_host_atom_angstrom": {"within 5 Å": 0.26, "beyond": 0.05}, "localised_orbitals": [{"eV": 2.49, "spin": "both", "filling": 1.0, "share_on_the_near_atoms": 0.89, "largest_shares": {"Hf125": 0.22, "Hf115": 0.17, "Hf99": 0.14, "Hf111": 0.08}}, {"eV": 4.73, "spin": "both", "filling": 0.0, "share_on_the_near_atoms": 0.46, "largest_shares": {"Hf115": 0.13, "Hf104": 0.09, "Hf99": 0.06, "Hf96": 0.05}}], "included_correction_for_periodic_images_eV": 0.0, "near_atoms_angstrom": {"Hf115": [1.37, -0.75, -1.42], "Hf125": [0.04, -1.23, 1.8], "Hf99": [-0.03, 2.17, -0.44], "O186": [1.81, -1.53, 0.51], "O172": [1.66, 1.26, -1.38], "O201": [-1.73, 1.93, 0.82], "O150": [0.02, -2.25, -1.57], "Hf111": [-1.74, -2.08, -0.62], "O139": [-2.72, -0.76, 0.64], "O171": [-2.24, -0.43, -1.8], "O63": [0.63, 2.46, 1.6], "O136": [-0.94, -2.84, 1.05], "O202": [0.54, 0.04, 3.15], "O183": [-0.48, 2.13, -2.57], "O162": [0.35, -0.25, -3.35], "O142": [3.47, -0.52, -1.22], "O164": [-1.81, -1.33, 3.09], "O145": [1.22, -2.67, 2.6], "O176": [1.46, 3.63, -0.49], "O133": [-1.47, 3.7, -0.95], "O160": [2.35, -1.79, -3.06], "Hf109": [3.09, 2.89, -1.59], "Hf106": [0.77, 1.72, -4.2], "O55": [2.21, 3.1, -3.6], "O157": [2.49, 0.28, -4.62], "O179": [-1.02, 1.02, -5.14], "O152": [-0.45, 3.55, -4.76], "O194": [1.07, 1.78, -6.28]}}, "change of HSE06's formation energy in a cell of twice the area, eV": 0.0}, {"charge": "−1", "formation_energy_eV": {"HSE06": 10.66, "HISS": 11.67, "r²SCAN": 10.17}, "in_HSE06": {"net_spin_moment_mu_B": 1, "atoms": [{"atom": "Hf125", "bonds_angstrom": {"O202": 1.935, "O136": 2.042, "O145": 2.05, "O186": 2.185, "O164": 2.358}, "iao_charge": 1.25, "iao_charge_in_the_clean_stack": 1.53}, {"atom": "Hf115", "bonds_angstrom": {"O150": 2.048, "O172": 2.113, "O142": 2.133, "O186": 2.151, "O162": 2.229, "O160": 2.262}, "iao_charge": 1.11, "iao_charge_in_the_clean_stack": 1.51}, {"atom": "Hf99", "bonds_angstrom": {"O176": 2.049, "O201": 2.154, "O63": 2.187, "O133": 2.203, "O183": 2.225, "O172": 2.252}, "iao_charge": 1.34, "iao_charge_in_the_clean_stack": 1.59}], "distances_across_the_defect_angstrom": {"Hf115–Hf99": 3.25, "Hf125–Hf115": 3.39, "Hf125–Hf99": 3.97}, "largest_move_of_a_host_atom_angstrom": {"within 5 Å": 0.22, "beyond": 0.08}, "hirshfeld_spins": {"Hf115": 0.22, "Hf125": 0.16, "Hf111": 0.12, "Hf96": 0.12}, "hyperfine_couplings_MHz": [{"atom": "Hf115", "isotope": "Hf-177", "isotropic": -40.5, "principal_values": [-51.1, -41.5, -28.9]}, {"atom": "Hf111", "isotope": "Hf-177", "isotropic": 31.4, "principal_values": [25.9, 28.0, 40.3]}, {"atom": "Hf125", "isotope": "Hf-177", "isotropic": 8.2, "principal_values": [-0.1, 6.9, 17.9]}, {"atom": "Hf96", "isotope": "Hf-177", "isotropic": -9.2, "principal_values": [-13.5, -10.0, -4.2]}], "localised_orbitals": [{"eV": 2.14, "spin": "up", "filling": 1.0, "share_on_the_near_atoms": 0.89, "largest_shares": {"Hf125": 0.21, "Hf115": 0.2, "Hf99": 0.17, "Hf111": 0.07}}, {"eV": 2.41, "spin": "down", "filling": 1.0, "share_on_the_near_atoms": 0.89, "largest_shares": {"Hf115": 0.23, "Hf99": 0.2, "Hf125": 0.2, "Hf111": 0.05}}, {"eV": 3.58, "spin": "up", "filling": 1.0, "share_on_the_near_atoms": 0.82, "largest_shares": {"Hf115": 0.19, "Hf125": 0.11, "Hf111": 0.09, "Hf96": 0.08}}, {"eV": 4.7, "spin": "down", "filling": 0.0, "share_on_the_near_atoms": 0.69, "largest_shares": {"Hf115": 0.15, "Hf125": 0.1, "Hf111": 0.08, "Hf96": 0.08}}, {"eV": 5.07, "spin": "up", "filling": 0.0, "share_on_the_near_atoms": 0.44, "largest_shares": {"Hf99": 0.09, "Hf115": 0.09, "Hf125": 0.05, "Hf111": 0.05}}], "included_correction_for_periodic_images_eV": 0.03, "near_atoms_angstrom": {"Hf115": [1.31, -0.7, -1.41], "Hf125": [0.09, -1.21, 1.71], "Hf99": [0.0, 2.12, -0.45], "O186": [1.79, -1.7, 0.43], "O201": [-1.73, 1.9, 0.81], "O150": [-0.01, -2.25, -1.61], "O172": [1.58, 1.35, -1.85], "Hf111": [-1.75, -2.09, -0.62], "O171": [-2.27, -0.44, -1.8], "O139": [-2.77, -0.77, 0.63], "O63": [0.59, 2.48, 1.62], "O136": [-0.93, -2.85, 1.05], "O202": [0.53, 0.02, 3.14], "O183": [-0.65, 2.08, -2.58], "O162": [0.32, -0.32, -3.37], "O142": [3.41, -0.42, -1.22], "O164": [-1.84, -1.32, 3.07], "O176": [1.49, 3.52, -0.47], "O145": [1.24, -2.65, 2.6], "O133": [-1.46, 3.7, -0.92], "O160": [2.36, -1.84, -3.05]}}, "change of HSE06's formation energy in a cell of twice the area, eV": 0.0}, {"charge": "−2", "formation_energy_eV": {"HSE06": 14.83, "HISS": 16.44, "r²SCAN": 13.63}, "in_HSE06": {"net_spin_moment_mu_B": 0, "atoms": [{"atom": "Hf125", "bonds_angstrom": {"O202": 1.924, "O136": 2.057, "O145": 2.085, "O186": 2.097, "Hf99": 3.723}, "iao_charge": 1.11, "iao_charge_in_the_clean_stack": 1.53}, {"atom": "Hf115", "bonds_angstrom": {"O150": 2.082, "O172": 2.12, "O142": 2.152, "O186": 2.156, "O162": 2.207, "O160": 2.302}, "iao_charge": 0.99, "iao_charge_in_the_clean_stack": 1.51}, {"atom": "Hf99", "bonds_angstrom": {"O176": 2.052, "O201": 2.132, "O63": 2.173, "O183": 2.27, "O133": 2.282, "O172": 2.283, "Hf125": 3.723}, "iao_charge": 1.32, "iao_charge_in_the_clean_stack": 1.59}, {"atom": "La6", "bonds_angstrom": {"O207": 2.267, "O57": 2.36, "O76": 2.455, "O83": 2.533, "O41": 2.658, "O184": 2.787, "O44": 3.134}, "iao_charge": 1.11, "iao_charge_in_the_clean_stack": 1.12}, {"atom": "O46", "bonds_angstrom": {"La12": 2.243, "La36": 2.351, "La25": 2.448}, "bond_angles_degrees": [103.2, 118.3, 133.2], "iao_charge": -0.71, "iao_charge_in_the_clean_stack": -0.71}, {"atom": "La24", "bonds_angstrom": {"O202": 2.273, "O164": 2.285, "O168": 2.318, "O54": 2.417, "O209": 2.665, "O161": 2.673}, "iao_charge": 1.08, "iao_charge_in_the_clean_stack": 1.11}, {"atom": "O184", "bonds_angstrom": {"Hf121": 1.996, "La36": 2.409, "La1": 2.63, "La6": 2.787}, "bond_angles_degrees": [94.3, 94.9, 97.7, 99.9, 125.2, 132.8], "iao_charge": -0.74, "iao_charge_in_the_clean_stack": -0.73}, {"atom": "O164", "bonds_angstrom": {"Hf121": 2.019, "Hf112": 2.08, "La24": 2.285}, "bond_angles_degrees": [112.8, 114.3, 121.7], "iao_charge": -0.72, "iao_charge_in_the_clean_stack": -0.77}], "distances_across_the_defect_angstrom": {"Hf125–Hf115": 3.14, "Hf115–Hf99": 3.2, "Hf125–Hf99": 3.72}, "new_bonds_angstrom": {"La6–O184": 2.79}, "broken_bonds_angstrom": {"La6–O46": 3.29, "La24–O184": 3.4, "Hf125–O164": 3.23}, "largest_move_of_a_host_atom_angstrom": {"within 5 Å": 0.6, "beyond": 0.63}, "localised_orbitals": [{"eV": 2.16, "spin": "both", "filling": 1.0, "share_on_the_near_atoms": 0.88, "largest_shares": {"Hf115": 0.22, "Hf125": 0.22, "Hf99": 0.2, "Hf111": 0.05}}, {"eV": 3.58, "spin": "both", "filling": 1.0, "share_on_the_near_atoms": 0.84, "largest_shares": {"Hf125": 0.17, "Hf115": 0.17, "Hf96": 0.1, "Hf111": 0.09}}, {"eV": 5.01, "spin": "both", "filling": 0.0, "share_on_the_near_atoms": 0.51, "largest_shares": {"Hf115": 0.1, "Hf99": 0.1, "Hf125": 0.08, "Hf96": 0.06}}, {"eV": 5.14, "spin": "both", "filling": 0.0, "share_on_the_near_atoms": 0.37, "largest_shares": {"Hf125": 0.1, "Hf115": 0.09, "Hf91": 0.04, "Hf96": 0.04}}], "included_correction_for_periodic_images_eV": 0.13, "near_atoms_angstrom": {"Hf125": [0.37, -1.09, 1.53], "Hf115": [1.32, -0.68, -1.44], "Hf99": [0.03, 2.07, -0.42], "O186": [1.86, -1.86, 0.28], "O201": [-1.72, 1.91, 0.78], "Hf111": [-1.71, -2.05, -0.53], "O150": [-0.03, -2.26, -1.64], "O172": [1.58, 1.36, -1.95], "O171": [-2.28, -0.44, -1.76], "O139": [-2.8, -0.77, 0.73], "O202": [0.36, 0.14, 3.01], "O63": [0.56, 2.54, 1.63], "O136": [-0.87, -2.7, 1.2], "O183": [-0.68, 2.04, -2.58], "O162": [0.35, -0.33, -3.4], "O142": [3.44, -0.4, -1.28], "O176": [1.49, 3.5, -0.48], "O145": [1.44, -2.49, 2.63], "O133": [-1.46, 3.72, -0.92], "O164": [-2.2, -1.26, 3.48], "Hf112": [-3.56, -0.07, 2.44], "O160": [2.4, -1.9, -3.07], "O209": [-2.48, 1.33, 3.36], "La24": [-0.85, -0.1, 4.92], "O161": [-0.24, 2.46, 4.43], "Hf121": [-2.94, -3.07, 3.95], "O54": [0.25, -2.17, 5.49], "La12": [4.31, -1.5, 4.08], "O168": [-2.47, 0.78, 6.32], "O184": [-2.87, -2.66, 5.9], "O83": [-4.27, -4.66, 4.37], "La1": [-0.8, -3.09, 7.46], "O46": [5.22, -1.92, 6.09], "La36": [-3.96, -1.0, 7.26], "La25": [3.33, -2.79, 7.38], "O207": [-4.64, 4.01, 6.49], "O57": [-2.05, -5.15, 7.17], "La6": [-4.37, -4.78, 6.9], "O41": [4.13, -4.88, 7.79], "O44": [-4.64, -2.52, 9.06], "O76": [-4.18, 5.2, 9.12]}}, "change of HSE06's formation energy in a cell of twice the area, eV": 0.06}], "to_add_to_HSE06's_formation_energies_eV": {"with O from amorphous HfO₂ that is in equilibrium with the element Hf": -5.2}, "agreement_of_the_functionals": {"formation_energies_of_one_sign": "4 of 5"}, "run_times": ["r²SCAN relaxation in our DFT code, 16 runs (209 to 210 atoms): 86 to 975 s each on 16 vCPUs (AMD EPYC, AMD EPYC 9755, Intel Xeon, Intel Xeon 6975P-C).", "search of the defect's forms with the learned potential PET-MAD, 2 runs (209 atoms): 120 to 150 s each on 16 vCPUs (Intel Xeon).", "r²SCAN single point with a search for lower states in our DFT code, 6 runs (209 to 210 atoms): 379 to 1,176 s each on 16 vCPUs (AMD EPYC, Intel Xeon, Intel Xeon 6975P-C).", "r²SCAN rough single points on the proposed forms in our DFT code (209 atoms): 132 s on 16 vCPUs (AMD EPYC).", "relaxations with a learned potential, and not DFT, 10 runs (209 atoms): 6 to 15 s each on one shared H100.", "HSE06 relaxation in our DFT code, 2 runs (210 to 420 atoms): 26 to 34 s each on one H200.", "HSE06 single point with a search for lower states in our DFT code (210 atoms): 53 s on one H200.", "HSE06 relaxation in our DFT code, 3 runs (209 atoms): 661 to 1,411 s each on 16 vCPUs (AMD EPYC, Intel Xeon).", "HSE06 relaxation in our DFT code, 3 runs (209 atoms): 922 to 1,318 s each on 32 vCPUs (AMD EPYC, Intel Xeon).", "HSE06 single point with a search for lower states in our DFT code, 13 runs (209 atoms): 1,069 to 7,196 s each on 32 vCPUs (AMD EPYC, Intel Xeon).", "HISS single point with a search for lower states in our DFT code, 5 runs (209 atoms): 1,945 to 2,905 s each on 32 vCPUs (AMD EPYC, AMD EPYC 9755, Intel Xeon).", "HISS single point with a search for lower states in our DFT code (210 atoms): 81 s on one H200.", "TASK single point with a search for lower states in our DFT code, 6 runs (209 to 210 atoms): 364 to 950 s each on 16 vCPUs (AMD EPYC, Intel Xeon, Intel Xeon Platinum 8488C).", "HSE06 relaxation in our DFT code, 5 runs (419 atoms): 66 to 152 s each on one H100."]}